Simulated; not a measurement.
{"formula": "BaSbO(BO3)", "space_group": "Pnma", "property": "point defect", "of": {"defect": "interstitial O"}, "method": {"name": "HSE06 supercell at one k-point, with the atoms held where r²SCAN left them after a search in PBEsol, and corrected for its size", "program": "VASP 6.6.1, with our DFT code for the band gap and the permittivities, and pydefect 0.10.1 for the correction"}, "notes": ["Only its likeliest places were calculated, so a lower one may have been missed. Only the nearest neighbours are listed, so longer bonds may be left out.", "The remaining notes are on the crystal's structure and ground state.", "The gap in r²SCAN is typically 20 to 30% too narrow, by our tests."], "caution": "Some of these results are doubtful; see the notes after them.", "values": {"host_band_gap_eV": 4.83, "stable_charges": [0, -2], "further_charges_may_be_stable": true, "transition_levels": [{"charges": "0/-2", "above_valence_band_eV": 2.63, "below_conduction_band_eV": 2.2}]}, "structure": {"cell": {"a": 8.662, "b": 5.076, "c": 9.824}, "sites": [["Ba", "4c", 0.0063, 0.25, 0.1883], ["Sb", "4c", 0.1964, 0.25, 0.5523], ["B", "4c", 0.298, 0.25, 0.9511], ["O", "4c", 0.3036, 0.25, 0.0908], ["O", "4c", 0.4132, 0.25, 0.5802], ["O", "8d", 0.2061, 0.5101, 0.3856]], "relaxed_in": "r²SCAN", "starting_structure": "a guess, made by putting other elements into another crystal's structure, and relaxing or resizing it with learned potentials"}, "ground_state": {"method": "r²SCAN", "program": "our DFT code", "energy_above_hull_meV_per_atom": 0, "magnetic_order": "none"}, "notes_on_the_results": {"notes": ["Charges from 0 to −2 were calculated, in a supercell of 56 atoms whose images lie 10.0 Å apart. There, at one mean-value k-point, away from Γ, VASP relaxed nine defect structures with PBEsol, and then, with r²SCAN, the best at each charge that the defect held. A relaxation stops, often at its first step in the second functional, once it is predicted to gain under 4 meV more in the first or 8 meV in the second, and that gain is counted. One that runs out of steps may have up to 50 meV left. The size correction (after Kumagai and Oba) uses a static permittivity of 7 to over 200 by axis.", "VASP then ran HSE06 on four of the defect's structures and on the perfect cell, with the atoms held. Those are the states that were stable in r²SCAN or might become so, and the hybrid hasn't tested any other charge. The valence-band top is the perfect cell's highest level, moved by r²SCAN's step from its k-point to the true top, and the gap of 4.8 eV is HSE06's by our DFT code. These values leave out spin–orbit coupling, which narrows the ground state's gap by 0.02 eV.", "As the Fermi level rises through the gap, the defect's charge goes from 0 to −2. (0/−2) lies 2.63 eV above the valence-band top and 2.20 eV below the conduction-band bottom. It takes more than one electron at once (negative U), and there the charge −1 lies 0.58 eV higher. No positive state was found to be stable in the gap.", "Counting from the valence-band top, the study from r²SCAN's energies, in the same gap, has (0/−2) at 2.56 eV.", "At a charge of −2, it has 1 Sb at 1.89 Å and 2 Ba at 2.58 Å. At a charge of 0, it has 1 Sb at 1.84 Å.", "No run was made at a positive charge, since the search stops where PBEsol shows no level of the defect's own for more holes, so such a state isn't ruled out.", "HSE06 often makes so wide a gap too narrow, by a few tenths of an eV or, in the widest, by over 2 eV, so levels may lie further from one edge or both than is given, and one just inside the true gap may be missed."], "on_the_method": {"known_error": "This sort of defect wasn't checked systematically, but donors' levels deeper than 0.1 eV were 0.3 eV from measured ones on average, and anion vacancies' 0.5 eV."}}, "run_times": {"this_property": ["Our DFT code, r²SCAN single point (28 atoms, 24 k-points): 21 s on 4 vCPUs (Intel Xeon).", "Our DFT code, HSE06 single point with band energies (28 atoms, 18 k-points, bands at 3 k-points): 99 s on 16 vCPUs (Intel Xeon).", "Our DFT code, r²SCAN single point with band energies (28 atoms, 54 k-points, bands at 4 k-points): 33 s on 4 vCPUs (Intel Xeon).", "Our DFT code, r²SCAN DFPT Γ-point phonons, permittivity and Born charges with their ground state (28 atoms, 24 k-points, further k-points of its own for the field's response): 96 s on 16 vCPUs (Intel Xeon).", "pydefect, finite-size charge corrections, 14 runs: 3 to 18 s each on 4 vCPUs (AMD EPYC), summing to 95 s.", "Its runs, timed or not, include those on the perfect crystal, and the semilocal search for the defect's structures."]}}